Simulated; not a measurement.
{"title": "A matched pair for the selective deposition of Mo: Mo(MeCp)(CO)₂(NO), with Hacac as the inhibitor, on Mo(110) and on Si₃N₄", "precursor": "Mo(MeCp)(CO)₂(NO) [dicarbonyl(methylcyclopentadienyl)(nitrosyl)molybdenum]", "inhibitor": "Hacac [acetylacetone (enol)]", "co-reactant": "H₂ [hydrogen]", "series": ["Selective deposition: each precursor, after Hacac [acetylacetone (enol)], on two surfaces. The first is bare Mo(110), and the second is amorphous Si₃N₄ with 4.3 NH₂ and 4.3 NH per nm²", "Selective deposition: Mo(MeCp)(CO)₂(NO) [dicarbonyl(methylcyclopentadienyl)(nitrosyl)molybdenum], after each inhibitor, on two surfaces. The first is bare Mo(110), and the second is amorphous Si₃N₄ with 4.3 NH₂ and 4.3 NH per nm²"], "method": "Plane-wave PAW DFT, on periodic slabs. Learned potentials quenched any glass and proposed the poses and paths, and r²SCAN+rVV10 refined the lowest, so it gives the structures, bond lengths and charges. The other functionals' energies are single points on those structures, with hybrids only where the slab has a gap. A lower pose or path may exist, and only a few sorts of first reaction were searched. On a layer those were up to three sorts at what is left of the surface, and one attack on the inhibitor.", "known_errors": "Such calculations failed our test of whether they predict a measured selectivity. A kinetic rule, which we fixed beforehand, turned their energies into a call of growth on one surface, on the other, or with no selectivity. It was right for 22 of 50 published cases (44%), where always saying “no selectivity” is right for 25. Of the 25 selective cases it got 6 and had 3 backwards, and it called 9 of the other 25 selective. Where all the functionals agreed it was right for 19 of 38. On 24 further cases it got 11, as does that same guess. This tests the slabs, the energies and that rule together, and says nothing of any one energy's accuracy. The simpler comparisons of rates that are given here weren't tested themselves, and neither they nor the methods' agreement should be read as a forecast of whether or where a film grows. Each surface is one small, ideal patch, which is taken to stay as it is. A rate is that of the most reactive site that was found, however scarce, so a face with few such sites can seem as reactive as one with many. Steps, grain boundaries, dirt, later reactions, the precursor's decomposition in the gas and the growth of nuclei are left out, so a ratio of first steps' rates isn't a film's selectivity. This method's transition states missed our check against measurements: r²SCAN+rVV10 put 18 of 19, mostly of small molecules on silicon and metals, lower against the gas than experiments do, and was off by 0.38 eV on average (76% of their mean size, or 3.7 decades in a rate at 250 °C), and rev-vdW-DF2 by 0.30 eV (59%). A second check judged r²SCAN+rVV10's mean errors by pass marks that we fixed beforehand. Its measurements are mostly of small molecules, and its desorptions mostly of weakly bound ones, near 200 K. The 55 free-energy barriers to desorption from metals were 22% off, mostly too high, which passes, but is no better than guessing one value for all (rev-vdW-DF2 was 30% off, mostly too low, and misses). Without Au and Ag r²SCAN+rVV10's error is 32%, which would miss. The 31 on bare oxides and graphite were 18% off, which passes (rev-vdW-DF2 was 29% off, and misses). The 20 prefactors of desorption were 1.5 decades off, mostly too high, which only just passes, but is no better than guessing one value for all. The 16 free-energy barriers to a first reaction on metals were 26% off, mostly too low, which misses (rev-vdW-DF2 was 26% off, mostly too low, and misses). The 14 free-energy barriers to a layer's decomposition on metals were 51% off, mostly too high, which misses, and is no better than guessing one value for all (rev-vdW-DF2 was 50% off, and misses). The worst was four times too high, in a perfect layer that left its fragments no free site, and 3 more layers gave no value. The 10 chances that a precursor reacts at a collision were 4.2 decades off, too high in 8, which misses, and is no better than guessing one value for all (rev-vdW-DF2 was 4.0 decades off, too high in 8, and misses). About half of those references are our estimates from the dose that saturates a face, whereas the calculation is for its best site. The 12 chances that H₂ or CH₄ reacts at a collision with a metal were 1.6 decades off, too high in 12, which passes (rev-vdW-DF2 was 1.0 decades off, too high in 10, and passes). The 43 full layers' densities were 27% off, which misses. On metals the outcome was right for 42 of 43 molecules that react on heating, and 18 of 27 that leave whole, which misses. Another 5 of its slowest cases hadn't ended. No rate was checked for a precursor of Mo, Ru or Hf, on a native oxide, or for any precursor on a layer. The Si₃N₄ slab isn't in its lowest form. The values here count from the slab as it was prepared, unless they say otherwise.", "definitions": "Energies are electronic ones, in eV, with no zero-point term. A binding energy, a top and a reaction energy count from the surface and the molecule apart, and are negative where they lie lower. A reaction's top is its highest saddle, or what stands in for one, and its products may lie higher still. Its barrier is that top above the whole molecule's bound state, as it's given. No barrier was searched between that state and the gas or a path's start, so the desorption barrier is taken as the binding's size. A reaction's values are those of the site where its path was followed, and its product may lie lower at another. A table of the fastest reaction's rates takes each method's own fastest at each temperature. But on a layer each reaction's way in from the gas was followed too, and gives the top where it's the harder step. A layer's loss counts from the intact layer, with any co-reactant apart. It's that of one of the better-held molecules, so a weaker one may go sooner, and the last ones later. A method that has no value for it is given r²SCAN+rVV10's in the fates. Those and the uptakes are a freshly dosed layer's, before any co-reactant. A star marks what is bound to the surface, and ·H a molecule or ligand that has taken up a hydrogen.", "rates": {"about": "Rates are by transition-state theory, from each named method's energies on r²SCAN+rVV10's structures, with a value for each temperature. The spread is the range of the methods' logarithms. rev-vdW-DF2 and optB88-vdW are close kin, so their agreement shows little. Gases are ideal, with their translation, rigid rotation, symmetry number and spin. Calculated vibrations are r²SCAN+rVV10's harmonic ones, of the whole molecule and of the surface's light atoms that it engages. A small imaginary one counts as real, and any under 50 cm⁻¹ is raised to that. Estimated vibrations come from a rule of ours, which turns a gas's rigid motions into soft vibrations and is fitted to calculated ones, so their prefactors are only typical ones. On 919 calculated states, most of them outside that fit, it misses the free energy's thermal part by 12% on average (about 13-fold in a rate at 280 °C), and by far more with bulky ligands, so it's shifted to match a like calculated state where there is one. For a bulky precursor that is bonded or reacting on an insulator's layer, that shift instead comes from fits of ours to how tightly its structure is held, made on about 4,000 calculated states. With each face left out in turn, they miss those states' thermal part by 5% on average (about threefold in a rate at 250 °C). They're less sure in the most crowded states, and at a top that is no saddle. On a conductor's layer the same fits are used, and are less sure, since they were made on insulators. They're corrected there by half of their mean miss on the clean face, for that precursor or else for others. Every site is taken to cover 0.2 nm², to match the calculated one, to ignore its neighbours and to trap each molecule that strikes it while it's empty. Desorption follows from that by detailed balance. “At once” marks a constant over kT/h, about 10¹³ s⁻¹, where this theory fails and no spread is given. A reaction's rate is how fast an unreacted site is converted for good, if that were its only reaction. A product can fall back until its by-product leaves, or until a further step uses it up, which is assumed to take a second. Only the time that a site spends unreacted is counted, so a rate can exceed that step's. A reaction with no barrier, whose product lies below the bound molecule, is taken straight from the gas, with no wait as that molecule, so its rate is an upper limit. A layer's group that leaves as a molecule counts as lost only once it's in the gas. An H atom that splits off an arriving molecule on a metal is assumed not to return. The rate includes the wait for a molecule, so it can't exceed the collisions, and methods that all reach that limit may still differ on the barrier. Tunnelling, other conformers and a weakly bound molecule's free gliding are left out, so the spread isn't the whole error. These are single steps on an ideal face, and not rates of growth.", "celsius": [150, 250, 350], "pressures_Pa": {"precursor": 10, "inhibitor": 100, "co-reactant": 100}}, "surfaces": {"Mo(110)": {"is": "bare Mo(110)", "work_function_eV": {"r²SCAN+rVV10": 4.74}}, "Si₃N₄": {"is": "amorphous Si₃N₄ with 4.3 NH₂ and 4.3 NH per nm²", "note": "This is one patch of 1.2 nm² of one glass, whose sites differ from each other and from other patches'. Its top has tetrahedra that share an edge, which may be unusually reactive.", "slab's_band_edges_from_the_vacuum_eV": {"r²SCAN+rVV10": {"highest_filled": -4.53, "lowest_empty": -0.76}, "HSE06-D3(BJ)": {"highest_filled": -5.15, "lowest_empty": -0.75}}}}, "precursor_on_the_clean_surfaces": {"Mo(110)": {"cell": "1.12 nm², 64 atoms before the gas, 3×3 k-points and 540 eV", "doubts": ["Some of these results are doubtful; see the notes after them."], "whole_molecule": {"held_by": "3 bonds between its N and the face's Mo, 3 bonds between its Mo and the face's Mo, 6 bonds between its C and the face's Mo and 5 bonds between its O and the face's Mo", "shortest_distances_Å": {"its N to the face's Mo": 2.09, "its Mo to the face's Mo": 2.8, "its C to the face's Mo": 2.18}, "its_most_stretched_bond": "N–O, by 24%", "bader_charge_of_the_bound_molecule_e": -2.99, "binding_energy_eV": {"r²SCAN+rVV10": -6.82, "rev-vdW-DF2": -6.15, "optB88-vdW": -5.97, "spread": "0.85 eV (12%)"}, "vibrations": "calculated", "desorption": {"log10_prefactor_per_second_at_250_C": 21.5, "log10_rate_constant_per_second": {"r²SCAN+rVV10": [-60.1, -44.5, -33.9], "rev-vdW-DF2": [-52.1, -38.0, -28.5], "optB88-vdW": [-50.0, -36.3, -27.0], "spread": [10.1, 8.2, 6.9]}}}, "fastest_reaction_by_r²SCAN+rVV10_at_250_C": {"equation": "Mo(MeCp)(CO)₂(NO) → O* + C₈H₇MoNO₂*", "doubts": ["Some of these results are doubtful; see the notes after them."], "sort": "scission of its N–O bond", "lengths_at_its_top_Å": {"N–O, parting": 1.6}, "bader_charge_of_the_gas's_atoms_at_its_end_e": -3.93, "barrier_eV": {"r²SCAN+rVV10": 0.05, "rev-vdW-DF2": 0.0, "optB88-vdW": -0.01, "spread": "0.06 eV"}, "reaction_energy_eV": {"r²SCAN+rVV10": -10.72, "rev-vdW-DF2": -9.84, "optB88-vdW": -9.71, "spread": "1.01 eV (9%)"}, "vibrations": "calculated", "log10_prefactor_per_second_at_250_C": 13.2, "notes_on_the_results": {"doubts": ["Its reaction energy is that of a lower form of the product, to which no way was calculated."]}}, "log10_rate_of_the_fastest_reaction_per_site_per_second": {"r²SCAN+rVV10": [4.2, 4.2, 4.1], "rev-vdW-DF2": [4.2, 4.2, 4.1], "optB88-vdW": [4.2, 4.2, 4.1], "spread": [0.0, 0.0, 0.0]}, "other_reactions": [{"equation": "Mo(MeCp)(CO)₂(NO) → Mo(MeCp)(CO)₂* + NO*", "doubts": ["Some of these results are doubtful; see the notes after them."], "r²SCAN+rVV10": {"reaction_energy_eV": -6.86}, "notes_on_the_results": {"doubts": ["Its reaction energy is that of a lower form of the product, to which no way was calculated."]}}], "notes_on_the_results": {"doubts": ["The bound molecule has a bond far longer than in the gas (N–O, by 24%), so it's only loosely called whole."]}}, "Si₃N₄": {"cell": "1.16 nm², 105 atoms before the gas, 1×1 k-points and 540 eV", "doubts": ["Some of these results are doubtful; see the notes after them."], "whole_molecule": {"held_by": "no bond or hydrogen bond, going by distances", "shortest_distances_Å": {"its Mo to the face's H": 3.07}, "bader_charge_of_the_bound_molecule_e": -0.04, "binding_energy_eV": {"r²SCAN+rVV10": -0.87, "rev-vdW-DF2": -0.76, "optB88-vdW": -1.0, "HSE06-D3(BJ)": -1.0, "ωB97M-V": -0.97, "spread": "0.24 eV (28%)"}, "vibrations": "calculated", "desorption": {"log10_prefactor_per_second_at_250_C": 18.1, "log10_rate_constant_per_second": {"r²SCAN+rVV10": [9.0, 10.7, 11.9], "rev-vdW-DF2": [10.3, 11.8, 12.8], "optB88-vdW": [7.5, 9.5, 10.9], "HSE06-D3(BJ)": [7.4, 9.4, 10.8], "ωB97M-V": [7.8, 9.8, 11.1], "spread": [2.9, 2.4, 2.0]}}}, "fastest_reaction_by_r²SCAN+rVV10_at_250_C": {"equation": "Mo(MeCp)(CO)₂(NO) → Mo(MeCp)(CO)(NO)* + CO", "sort": "loss of its CO to the gas", "lengths_at_its_top_Å": {"Mo–C, parting": 2.54, "Mo–N, forming": 2.22}, "barrier_eV": {"r²SCAN+rVV10": 1.27, "rev-vdW-DF2": 1.29, "optB88-vdW": 1.26, "HSE06-D3(BJ)": 1.28, "ωB97M-V": 1.16, "spread": "0.13 eV (10%)"}, "reaction_energy_with_the_by_product_in_the_gas_eV": {"r²SCAN+rVV10": 0.24, "rev-vdW-DF2": 0.35, "optB88-vdW": 0.14, "HSE06-D3(BJ)": -0.01, "ωB97M-V": -0.22, "spread": "0.57 eV (237%)"}, "desorption_barrier_of_the_by_product_eV": {"r²SCAN+rVV10": 0.2, "rev-vdW-DF2": 0.17, "optB88-vdW": 0.24, "HSE06-D3(BJ)": 0.2, "ωB97M-V": 0.2, "spread": "0.07 eV (35%)"}, "vibrations": "calculated", "log10_prefactor_per_second_at_250_C": 12.5}, "log10_rate_of_the_fastest_reaction_per_site_per_second": {"r²SCAN+rVV10": [-7.2, -6.1, -5.4], "rev-vdW-DF2": [-8.7, -7.3, -6.4], "optB88-vdW": [-5.6, -4.8, -4.3], "HSE06-D3(BJ)": [-5.7, -4.9, -4.4], "ωB97M-V": [-4.7, -4.1, -3.7], "spread": [4.0, 3.2, 2.7]}, "other_reactions": [{"equation": "N–H* + Mo(MeCp)(CO)₂(NO) → N–Mo(CO)₂(NO)* + MeCpH", "r²SCAN+rVV10": {"reaction_energy_with_the_by_product_in_the_gas_eV": 0.72, "the_same_with_the_product_settled_to_a_lower_form_which_the_rates_do_not_use_eV": 0.35}}], "notes_on_the_results": {"doubts": ["D3's coefficients for Mo switch near these structures, by a step of about 0.09 eV for each such atom, so HSE06-D3(BJ)'s values are less sure."]}}}, "inhibitor_on_the_clean_surfaces": {"Mo(110)": {"cell": "1.12 nm², 64 atoms before the gas, 3×3 k-points and 540 eV", "whole_molecule": {"held_by": "2 bonds between its O and the face's Mo and 6 bonds between its C and the face's Mo", "shortest_distances_Å": {"its O to the face's Mo": 2.04, "its C to the face's Mo": 2.22}, "its_most_stretched_bond": "C–O, by 10%", "bader_charge_of_the_bound_molecule_e": -1.25, "binding_energy_eV": {"r²SCAN+rVV10": -2.92, "rev-vdW-DF2": -2.55, "optB88-vdW": -2.43, "spread": "0.49 eV (17%)"}, "vibrations": "calculated", "desorption": {"log10_prefactor_per_second_at_250_C": 20.3, "log10_rate_constant_per_second": {"r²SCAN+rVV10": [-14.8, -8.1, -3.6], "rev-vdW-DF2": [-10.4, -4.5, -0.5], "optB88-vdW": [-9.0, -3.3, 0.4], "spread": [5.8, 4.8, 4.0]}}}, "fastest_reaction_by_r²SCAN+rVV10_at_250_C": {"equation": "Hacac → C₅H₇O₂* + H*, by C–H scission", "doubts": ["Some of these results are doubtful; see the notes after them."], "sort": "scission of one of its C–H bonds", "lengths_at_its_top_Å": {"C–H, parting": 1.49}, "bader_charge_of_the_gas's_atoms_at_its_end_e": -1.76, "barrier_eV": {"r²SCAN+rVV10": 0.21, "rev-vdW-DF2": 0.19, "optB88-vdW": 0.23, "spread": "0.04 eV (19%)"}, "top_eV": {"r²SCAN+rVV10": -2.71, "rev-vdW-DF2": -2.35, "optB88-vdW": -2.2, "spread": "0.51 eV (19%)"}, "vibrations": "calculated", "log10_prefactor_per_second_at_250_C": 13.2, "notes_on_the_results": {"doubts": ["Its reaction energy is that of a lower form of the product, to which no way was calculated."]}}, "log10_rate_of_the_fastest_reaction_per_site_per_second": {"r²SCAN+rVV10": [5.4, 5.4, 5.3], "rev-vdW-DF2": [5.4, 5.4, 5.3], "optB88-vdW": [5.4, 5.4, 5.3], "spread": [0.0, 0.0, 0.0]}, "other_reactions": [{"equation": "Hacac → acac* + H*, by O–H scission"}]}, "Si₃N₄": {"cell": "1.16 nm², 105 atoms before the gas, 1×1 k-points and 540 eV", "whole_molecule": {"held_by": "2 hydrogen bonds between its O and the face's H", "shortest_distances_Å": {"its O to the face's H": 2.11}, "bader_charge_of_the_bound_molecule_e": 0.0, "binding_energy_eV": {"r²SCAN+rVV10": -0.72, "rev-vdW-DF2": -0.67, "optB88-vdW": -0.85, "HSE06-D3(BJ)": -0.76, "ωB97M-V": -0.76, "spread": "0.18 eV (25%)"}, "vibrations": "calculated", "desorption": {"log10_prefactor_per_second_at_250_C": 17.4, "log10_rate_constant_per_second": {"r²SCAN+rVV10": [10.2, 11.6, 12.5], "rev-vdW-DF2": [10.8, 12.0, 12.9], "optB88-vdW": [8.6, 10.3, 11.4], "HSE06-D3(BJ)": [9.7, 11.2, 12.2], "ωB97M-V": [9.6, 11.1, 12.1], "spread": [2.2, 1.7, 1.5]}}}, "fastest_reaction_by_r²SCAN+rVV10_at_250_C": {"equation": "NH₂* + Hacac → acac* + NH₃ (one of its paths)", "doubts": ["Its top is the highest structure on the lowest way through all that DFT's search calculated, and may be no true saddle.", "Some of these results are doubtful; see the notes after them."], "sort": "condensation of its O–H with the face's N–H group", "lengths_at_its_top_Å": {"O–H, parting": 1.83, "H–N, forming": 1.02, "Si–O, forming": 1.73}, "barrier_eV": {"r²SCAN+rVV10": 1.0, "rev-vdW-DF2": 1.08, "optB88-vdW": 1.03, "HSE06-D3(BJ)": 1.06, "ωB97M-V": 0.92, "spread": "0.16 eV (16%)"}, "top_eV": {"r²SCAN+rVV10": 0.28, "rev-vdW-DF2": 0.41, "optB88-vdW": 0.19, "HSE06-D3(BJ)": 0.3, "ωB97M-V": 0.15, "spread": "0.26 eV (93%)"}, "reaction_energy_with_the_by_product_in_the_gas_eV": {"r²SCAN+rVV10": -0.43, "rev-vdW-DF2": -0.37, "optB88-vdW": -0.56, "HSE06-D3(BJ)": -0.5, "ωB97M-V": -0.58, "spread": "0.21 eV (49%)"}, "vibrations": "calculated", "log10_prefactor_per_second_at_250_C": 11.9, "notes_on_the_results": {"doubts": ["An approximate top stands in for its transition state, so its rate is rough."]}}, "log10_rate_of_the_fastest_reaction_per_site_per_second": {"r²SCAN+rVV10": [-5.2, -4.3, -3.7], "rev-vdW-DF2": [-6.7, -5.5, -4.7], "optB88-vdW": [-4.1, -3.4, -2.9], "HSE06-D3(BJ)": [-5.5, -4.5, -3.8], "ωB97M-V": [-3.7, -3.1, -2.6], "spread": [3.0, 2.4, 2.1]}, "other_reactions": [{"equation": "Hacac → acac* + H*, by O–H scission, opening one of the face's Si–N bonds", "notes_on_the_results": {"doubts": ["At 250 °C its product mostly falls back."]}}, {"equation": "NH₂* + Hacac → acac* + NH₃ (one of its paths)", "r²SCAN+rVV10": {"top_eV": 0.28, "reaction_energy_with_the_by_product_in_the_gas_eV": -0.04, "the_same_with_the_product_settled_to_a_lower_form_which_the_rates_do_not_use_eV": -0.2}}]}}, "inhibitor_layers": {"Mo(110)": {"form": "a layer of C₅H₇O₂ from Hacac, held by C–Mo and O–Mo bonds (Hacac → C₅H₇O₂* + ½ H₂)", "height_Å": 4.3, "bonds_to_the_face": {"C–Mo": {"for_each_molecule": 4.0, "mean_Å": 2.37}, "O–Mo": {"for_each_molecule": 4.6, "mean_Å": 2.19}}, "share_of_the_face_hidden_from_above": 0.97, "widest_opening_from_above_Å": 0.9, "widest_opening_with_one_missing_Å": 2.8, "energy_of_adding_the_first_eV": {"r²SCAN+rVV10": -3.29, "rev-vdW-DF2": -3.01, "optB88-vdW": -2.99, "spread": "0.30 eV (9%)"}, "loss_by_H₂": {"equation": "C₅H₇O₂* + H₂ → Hacac + H*", "doubts": ["Some of these results are doubtful; see the notes after them."], "reaction_energy_with_the_by_product_in_the_gas_eV": {"r²SCAN+rVV10": 1.3, "rev-vdW-DF2": 1.06, "optB88-vdW": 1.21, "spread": "0.24 eV (18%)"}, "vibrations": "calculated", "log10_rate_per_molecule_per_second": {"r²SCAN+rVV10": [-5.8, -3.1, -1.9], "rev-vdW-DF2": [-5.5, -3.8, -2.6], "optB88-vdW": [-6.2, -4.4, -3.1], "spread": [0.7, 1.3, 1.2]}, "notes_on_the_results": {"doubts": ["The layer is crowded, in that its weakest molecule gains 2.1 eV less than a lone one in r²SCAN+rVV10. Any one molecule's loss can relieve that, so a fast loss may only thin the layer."]}}}, "Si₃N₄": {"form": "a layer of C₅H₇O₂ from Hacac, held by O–Si bonds, in place of some of the face's NH₂ (Hacac + NH₂* → C₅H₇O₂* + NH₃)", "molecules_in_the_cell": 4, "molecules_per_nm2": 3.4, "height_Å": 4.0, "bonds_to_the_face": {"O–Si": {"for_each_molecule": 1.0, "mean_Å": 1.68}}, "hydrogen_bonds": {"the face's N–H to its O": {"for_each_molecule": 1.0, "mean_Å": 2.02}}, "share_of_the_face_hidden_from_above": 0.93, "widest_opening_from_above_Å": 1.2, "widest_opening_with_one_missing_Å": 3.9, "face's_protons_left_in_the_cell": {"N–H": 7}, "energy_of_adding_the_first_eV": {"r²SCAN+rVV10": -0.43, "rev-vdW-DF2": -0.37, "optB88-vdW": -0.56, "HSE06-D3(BJ)": -0.5, "ωB97M-V": -0.58, "spread": "0.21 eV (49%)"}, "notes_on_the_results": {"doubts": ["By r²SCAN+rVV10 this form wouldn't be taken up in 100 s at 100 Pa and then stay for a second, between 100 and 300 °C, so the layer may not form."]}}}, "precursor_on_a_full_layer": {"Mo(110)": {"cell": "1.54 nm², with 158 atoms in the slab and its layer, 2×2 k-points and a cutoff of 540 eV", "not_searched": ["The clean face's reaction Mo(MeCp)(CO)₂(NO) → Mo(MeCp)(CO)₂* + NO* wasn't searched here."], "whole_molecule": {"held_by": "no bond or hydrogen bond, going by distances", "shortest_distances_Å": {"its Mo to an inhibitor's H": 3.11}, "height_of_its_Mo_above_the_undisturbed_layer's_highest_heavy_atom_Å": 3.0, "bader_charge_of_the_bound_molecule_e": -0.02, "binding_energy_eV": {"r²SCAN+rVV10": -0.65, "rev-vdW-DF2": -0.54, "optB88-vdW": -0.77, "spread": "0.23 eV (35%)"}, "vibrations": "estimated", "desorption": {"log10_prefactor_per_second_at_250_C": 17.9, "log10_rate_constant_per_second": {"r²SCAN+rVV10": [11.5, 12.7, "at once"], "rev-vdW-DF2": [12.7, "at once", "at once"], "optB88-vdW": [10.0, 11.5, 12.5], "spread": [2.7, null, null]}}}, "fastest_reaction_by_r²SCAN+rVV10_at_250_C": {"equation": "Mo(MeCp)(CO)₂(NO) → O* + C₈H₇MoNO₂*", "doubts": ["Its way in between the inhibitors wasn't followed all the way from the gas, and may have a higher point.", "Some of these results are doubtful; see the notes after them."], "sort": "scission of its N–O bond", "lengths_at_its_top_Å": {"N–O, parting": 1.73}, "barrier_eV": {"r²SCAN+rVV10": 2.12, "rev-vdW-DF2": 2.49, "optB88-vdW": 2.48, "spread": "0.37 eV (17%)"}, "top_eV": {"r²SCAN+rVV10": 1.47, "rev-vdW-DF2": 1.95, "optB88-vdW": 1.71, "spread": "0.48 eV (33%)"}, "reaction_energy_eV": {"r²SCAN+rVV10": -1.26, "rev-vdW-DF2": -0.64, "optB88-vdW": -0.92, "spread": "0.62 eV (49%)"}, "vibrations": "estimated", "log10_prefactor_per_second_at_250_C": 9.7, "notes_on_the_results": {"doubts": ["The search moved inhibitors by up to 2.0 Å across the face, and the energies include that. No barrier to those moves was calculated, so the layer may block more than this shows."]}}, "log10_rate_of_the_fastest_reaction_per_site_per_second": {"r²SCAN+rVV10": [-21.7, -18.4, -16.1], "rev-vdW-DF2": [-27.1, -22.3, -19.0], "optB88-vdW": [-23.8, -19.7, -16.8], "spread": [5.4, 3.9, 2.9]}, "other_reactions": [{"equation": "[C₅H₇O₂]* + Mo(MeCp)(CO)₂(NO) → [C₅H₇O₂]Mo(MeCp)(CO)(NO)* + CO, where the inhibitor's group is in square brackets", "doubts": ["Its by-product was started where a simple model of dispersion holds it well, so it may bind more strongly elsewhere on the surface.", "Some of these results are doubtful; see the notes after them."], "r²SCAN+rVV10": {"reaction_energy_with_the_by_product_in_the_gas_eV": 1.69}, "notes_on_the_results": {"doubts": ["Its saddle wasn't followed down to the reactants and the products."]}}]}, "Si₃N₄": "It isn't given here, since this layer isn't shown to stay at any of these temperatures, by any of the methods."}, "precursor_on_a_layer_with_one_molecule_missing": {"Mo(110)": {"cell": "1.54 nm², with 144 atoms in the slab and its layer, 2×2 k-points and a cutoff of 540 eV", "not_searched": ["No further reaction was searched, since in the learned potential the precursor reacts freely with the face itself."], "whole_molecule": {"held_by": "bonding of its O to the face's Mo", "shortest_distances_Å": {"its O to the face's Mo": 2.25}, "height_of_its_Mo_above_the_undisturbed_layer's_highest_heavy_atom_Å": 1.6, "bader_charge_of_the_bound_molecule_e": -0.38, "binding_energy_eV": {"r²SCAN+rVV10": -0.93, "rev-vdW-DF2": -0.69, "optB88-vdW": -0.96, "spread": "0.27 eV (29%)"}, "vibrations": "estimated", "desorption": {"log10_prefactor_per_second_at_250_C": 18.5, "log10_rate_constant_per_second": {"r²SCAN+rVV10": [7.8, 9.9, 11.2], "rev-vdW-DF2": [10.7, 12.2, "at once"], "optB88-vdW": [7.5, 9.6, 11.0], "spread": [3.2, 2.6, null]}}}, "fastest_reaction_by_r²SCAN+rVV10_at_250_C": {"equation": "Mo(MeCp)(CO)₂(NO) → its products* (N–O parted)", "doubts": ["Some of these results are doubtful; see the notes after them."], "sort": "the reaction of a pose as DFT relaxed it", "reaction_energy_eV": {"r²SCAN+rVV10": -5.01, "rev-vdW-DF2": -4.33, "optB88-vdW": -4.55, "spread": "0.68 eV (14%)"}, "vibrations": "estimated", "notes_on_the_results": {"doubts": ["No barrier was found on the path to its product, so its rate is an upper limit.", "That nothing hinders its way from the gas is the learned potential's finding alone."]}}, "log10_rate_of_the_fastest_reaction_per_site_per_second": {"r²SCAN+rVV10": [4.2, 4.2, 4.1], "rev-vdW-DF2": [4.2, 4.2, 4.1], "optB88-vdW": [4.2, 4.2, 4.1], "spread": [0.0, 0.0, 0.0]}}, "Si₃N₄": "It isn't given here, since this layer isn't shown to stay at any of these temperatures, by any of the methods."}, "comparison": {"about": "These are calculated steps on ideal slabs, and no forecast of whether or where a film grows, even where the methods agree. A rule that we built on such steps called 22 of 50 published cases of selective deposition rightly (44%), where always saying “no selectivity” gets 25. What follows comes from the same states as the rates above. The precursor's uptake is how often an empty site gains it for at least a second. Where the bound molecule stays that long, every collision is assumed to count, less any that a calculated saddle before that state turns back. Otherwise it's the collisions times the chance of its likeliest reaction that leaves its central atom there. It has a range where a product can fall back or carry that atom off, or where the whole molecule, if it ignored its neighbours, would fill most sites but leaves within a second, as the further step that uses that state up takes a second or no time. Where r²SCAN+rVV10 has a by-product leave within that second, its calculated exit is the further step, and gives no range. By our own criterion the inhibitor stays where a lone molecule takes the layer's form within 100 s at 100 Pa, and then can't return to the gas within a second. A form that loses an H to a metal, or an acidic one to a bare metallic nitride's N or a metal's adsorbed O (whose hop to the metal is assumed), stays instead unless it's over 0.2 eV uphill in free energy, with that H adsorbed or gone as H₂ at 0.1 Pa, and always where we lack the H's energy. The layer is then taken to be complete, unless heat removes one of its molecules, or takes one over the top of a scission on a metal (other than a β hydrogen's), within a second, which may only thin it, and the precursor then has no rate. Nor has it where a form that wouldn't last crosses such a top, or loses one of two fragments other than H, sooner than it returns to the gas. Otherwise, where no form stays the surface is taken to be clean, though a few molecules may still break there, and where only another form does, whose layer wasn't calculated, the precursor has no rate. A layer is full by our own cut-off on what a further molecule gains, and a missing molecule's site is as it was before the inhibitor came. Further bonds, cross-links and reactions of a molecule's leftover ligands are left out, and only a few sorts of loss were searched. A form that has given off a by-product is assumed not to return, though on a hydroxylated oxide it might, by taking a neighbouring OH's proton.", "the_inhibitor's_fate": {"Mo(110)": {"note": "These leave out its decomposition, which has no calculated rate.", "r²SCAN+rVV10": ["stays unless it decomposes", "stays unless it decomposes", "stays unless it decomposes"], "rev-vdW-DF2": ["stays unless it decomposes", "stays unless it decomposes", "stays unless it decomposes"], "optB88-vdW": ["stays unless it decomposes", "stays unless it decomposes", "stays unless it decomposes"]}, "Si₃N₄": {"r²SCAN+rVV10": ["reacts too slowly to stay", "reacts too slowly to stay", "reacts too slowly to stay"], "rev-vdW-DF2": ["reacts too slowly to stay", "reacts too slowly to stay", "reacts too slowly to stay"], "optB88-vdW": ["reacts too slowly to stay", "reacts too slowly to stay", "reacts too slowly to stay"], "HSE06-D3(BJ)": ["reacts too slowly to stay", "reacts too slowly to stay", "reacts too slowly to stay"], "ωB97M-V": ["reacts too slowly to stay", "reacts too slowly to stay", "reacts too slowly to stay"]}}, "log10_of_the_precursor's_uptake_on_Mo(110)_over_that_on_Si₃N₄": {"without the inhibitor": {"r²SCAN+rVV10": [11.4, 10.3, 9.5], "rev-vdW-DF2": [12.9, 11.5, 10.5], "optB88-vdW": [9.8, 9.0, 8.4], "spread": [3.1, 2.5, 2.1]}}, "at_250_C": {"the inhibitor": "By r²SCAN+rVV10, on Mo(110) the inhibitor stays unless it decomposes, and on Si₃N₄ it reacts too slowly to stay. On Mo(110) the layer's form comes from scission of its O–H bond, but a lone molecule mostly reacts by scission of one of its C–H bonds, from which no way to that form was calculated. On Mo(110) no rate is given for the layer's loss by heat. On Si₃N₄ the inhibitor would react in about 10^4.3 s, so a longer dose or a slightly lower barrier would leave some of it. On Si₃N₄ the inhibitor's own barrier is rough, as its top is no saddle. The film's own surface is like Mo(110), so in this model further doses of the inhibitor would fare on the film as they do there.", "without the inhibitor": "By r²SCAN+rVV10, on Mo(110) the precursor binds by 6.8 eV and stays, and is assumed to be taken up at every collision, which is an upper limit, as any barrier on its way in is left out. On Mo(110) its bound state already has a bond far longer than in the gas, and so is partly reacted. On Si₃N₄ the precursor is taken up by reacting (Mo(MeCp)(CO)₂(NO) → Mo(MeCp)(CO)(NO)* + CO), at about 10^-6 s⁻¹. Its calculated uptake is at least tenfold faster on Mo(110) by all 3 methods."}}, "run_times": {"about": "Measured hours of all the calculations that this pair draws on, most of which other records share. A card is a GPU.", "programs": ["dft", "dft", "PET-MAD-S 1.6.0", "dft-python", "simple-dftd3 1.7"], "r²SCAN+rVV10": {"core_hours": 1489.92, "card_hours": 0.13}, "rev-vdW-DF2": {"core_hours": 188.26}, "optB88-vdW": {"core_hours": 210.74}, "HSE06-D3(BJ)": {"core_hours": 9.03, "card_hours": 0.12}, "ωB97M-V": {"core_hours": 54.46, "card_hours": 0.22}, "searches, and other runs": {"core_hours": 544.69, "card_hours": 0.25}}}